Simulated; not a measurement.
{"formula": "ZnSO4·4H2O", "space_group": "P2_1/c", "property": "spin–orbit splittings at the band edges", "method": {"name": "r²SCAN with spin–orbit coupling", "program": "dft", "known_error": "In our tests on 11 semiconductors with no atom heavier than tellurium, r²SCAN's split-off energies were typically 5% under the measured ones (in Carrier and Wei, arXiv:cond-mat/0403409), while its gaps are usually too narrow, and its spin splittings have had only one test against measurement (Sakano et al., arXiv:1205.3005)."}, "notes": ["The bands, and so the gap, were made self-consistent with spin–orbit coupling, with no atom moved.", "The crystal has an inversion, which with time reversal keeps every level twofold, so no band's spins are split.", "Coordinates of k are in the reciprocal axes of the conventional cell.", "The remaining notes are on the crystal's structure and ground state.", "In a crystal of molecules, the gap in r²SCAN+rVV10 was typically 35 to 45% narrower than by G₀W₀ in our tests."], "structure": {"cell": {"a": 5.807, "b": 13.381, "c": 9.78, "beta": 126.98}, "sites": [["Zn", "4e", 0.1508, 0.1032, 0.2215], ["H", "4e", 0.033, 0.7371, 0.7136], ["H", "4e", 0.1042, 0.087, 0.4757], ["H", "4e", 0.1328, 0.5176, 0.1742], ["H", "4e", 0.1391, 0.1928, 0.7222], ["H", "4e", 0.3382, 0.683, 0.0421], ["H", "4e", 0.359, 0.0838, 0.0448], ["H", "4e", 0.3622, 0.5957, 0.9427], ["H", "4e", 0.4869, 0.1804, 0.1589], ["S", "4e", 0.3718, 0.6094, 0.6759], ["O", "4e", 0.0191, 0.5783, 0.1484], ["O", "4e", 0.0285, 0.2493, 0.2149], ["O", "4e", 0.2369, 0.5519, 0.7413], ["O", "4e", 0.264, 0.5713, 0.5045], ["O", "4e", 0.3122, 0.1409, 0.0852], ["O", "4e", 0.3068, 0.716, 0.6712], ["O", "4e", 0.3095, 0.0942, 0.7066], ["O", "4e", 0.4323, 0.6196, 0.0565]], "relaxed_in": "r²SCAN+rVV10", "starting_structure": "a measured one from the Crystallography Open Database"}, "values": {"r²SCAN_gap_without_the_coupling_eV": 5.56, "r²SCAN_gap_with_the_coupling_eV": 5.56, "valence_top_at": "near k = (0.21, 0, 0.04)", "conduction_bottom_at": "Γ", "valence_spin_splitting_meV": 0, "valence_spin_splitting_coefficient_α_eV_Å": 0, "conduction_spin_splitting_meV": 0, "conduction_spin_splitting_coefficient_α_eV_Å": 0}, "ground_state": {"method": "r²SCAN+rVV10", "program": "dft", "energy_above_hull_meV_per_atom": 0, "magnetic_order": "none"}, "notes_on_the_results": {"notes": ["Without the coupling, neither edge is a threefold level that lies clear of the other bands, so no split-off energy is given."]}, "run_times": {"this_property": ["r²SCAN single point, 2 runs (72 atoms): 8 s (16 k-points) and 95 s (80 k-points) on 16 vCPUs (Intel Xeon).", "r²SCAN single point with band energies, 2 runs (72 atoms, 16 k-points): 21 s (bands at 21 k-points) and 61 s (bands at 93 k-points) on 16 vCPUs (Intel Xeon).", "r²SCAN+SOC single point with band energies (72 atoms, 16 k-points, with a search for the band edges over many further k-points): 39 s on 16 vCPUs (Intel Xeon).", "Together these used 60 vCPU-minutes."]}}